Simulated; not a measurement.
{"formula": "Cs4Au6S5", "space_group": "P31m", "property": "relaxed structure and formation energy", "method": {"name": "r²SCAN+rVV10", "program": "our DFT code", "known_error": "On compounds with a large volume per atom in our tests, it missed measured formation enthalpies by 0.06 eV per atom and volumes by 1.7% on average. Its competing phases and elements may have used one too. Put on one zero, their energies agreed within 0.13 meV per atom in nine of ten, but about one magnetic run in fifty ended in another state."}, "notes": ["A learned potential took the relaxation's first steps, and DFT finished it. No distortion of lower symmetry was looked for, except any that an order of spins or orbitals brings, so the crystal may be unstable against one.", "The values with spin–orbit coupling rest on a further run, with no atom moved. All the others leave it out. In our tests on six compounds, our DFT code and VASP differed by 0.01 eV per atom on average in the coupling's effect on the formation energy.", "The hull is built from a list of measured and predicted phases of these elements, in the same method. Most of those were relaxed by a learned potential and then loosely by DFT, which in a few left the potential's cell as it was.", "In our tests the cohesive energies of 22 transition metals missed by 0.4 eV per atom on average, and a compound carries its elements' errors in proportion.", "A label such as Cs1 counts that element's sites, in the structure's order.", "The formation energy is relative to bcc Cs, fcc Au and orthorhombic S₈.", "Our list of phases has no other structure of this formula, so none was compared.", "The gap in r²SCAN+rVV10 is typically 20 to 30% too narrow, by our tests.", "With spin–orbit coupling a gap in r²SCAN+rVV10 is usually too narrow, so it needn't be nearer the real one than the gap without."], "structure": {"cell": {"a": 10.245, "c": 5.195}, "sites": [["Cs", "1a", 0, 0, 0], ["Cs", "3c", 0.3987, 0, 0.2852], ["Au", "6d", 0.1703, 0.7166, 0.7622], ["S", "2b", "1/3", "2/3", 0.9953], ["S", "3c", 0.7509, 0, 0.5215]], "relaxed_in": "r²SCAN+rVV10", "before_relaxation": {"source": "a measured one from the Crystallography Open Database", "space_group": "P31m", "cell": {"a": 10.243, "c": 5.29}, "sites": [["Cs", "1a", 0, 0, 0], ["Cs", "3c", 0.3991, 0, 0.283], ["Au", "6d", 0.1698, 0.7142, 0.758], ["S", "2b", "1/3", "2/3", 0.985], ["S", "3c", 0.752, 0, 0.53]]}}, "values": {"formation_energy_eV_per_atom": -0.742, "energy_above_hull_meV_per_atom": 0, "cohesive_energy_eV_per_atom": 3.5, "band_gap_eV": 2.48, "gap_is_direct": false, "least_direct_gap_eV": 2.52, "density_g_per_cm3": 6.59, "volume_Å3_per_atom": 31.48, "magnetic_order": "none", "formation_energy_with_spin_orbit_eV_per_atom": -0.729, "band_gap_with_spin_orbit_eV": 2.38, "least_direct_gap_with_spin_orbit_eV": 2.42, "dimensions_of_bonding": 3, "is_polar": true, "nearest_neighbours_Å": {"Au–S": 2.31, "Cs–S": 3.48}, "neighbours": {"Cs1": "6 S (3 at 3.56 and 3 at 3.72 Å) [CsS₆ trigonal prism]", "Cs2": "5 S (2 at 3.48, 2 at 3.78 and 1 at 3.81 Å) and 8 Au at 3.64 to 3.92 Å", "Au": "2 S at 2.31 and 2.32 Å (176° apart)", "S1": "3 Au at 2.32 Å and 3 Cs at 3.48 Å [SAu₃Cs₃ octahedron, angles 79 to 103°]", "S2": "2 Au at 2.31 Å (82° apart) and 5 Cs at 3.56 to 3.81 Å"}, "shortest_distances_of_other_pairs_Å": {"Au–Au": 3.02}, "lowest_mixture_of_other_formulas": [{"formula": "CsAuS", "space_group": "Cmcm", "share_of_atoms": 0.6, "formation_energy_eV_per_atom": -0.89, "structure_is_from": "the Materials Project"}, {"formula": "CsAu3S2", "space_group": "P-3m1", "share_of_atoms": 0.4, "formation_energy_eV_per_atom": -0.515, "structure_is_from": "the Materials Project"}], "energy_above_that_mixture_meV_per_atom": -2}, "measured": ["Measured at an unlisted temperature: a = 10.243 Å and c = 5.290 Å (Klepp and Weithaler, Journal of Alloys and Compounds, 1996; COD 1510578). The relaxed volume is 1.8% smaller. In the measured cell, the relaxed fractional coordinates put every atom within 0.06 Å of its measured place.", "Measured: volume 32.04 Å³/atom (diffraction)."], "notes_on_the_results": {"notes": ["The relaxed crystal is itself among the listed phases, one from the Materials Project, and the Materials Project or the COD lists a sample in its space group.", "No moments survive from a start with parallel spins.", "The band gap is indirect, from M to a point near k = (0.32, 0.32, 0.07). At their nearest, the two edges' k-points lie 0.22 Å⁻¹ apart. The least direct gap lies at a point near k = (0.32, 0.32, 0.03). Here k is in the reciprocal axes of the conventional cell."]}, "run_times": {"relaxation_and_ground_state": ["Our DFT code, r²SCAN+rVV10 single point, 3 runs (15 atoms): from 10 s (16 k-points) to 63 s (24 k-points, spin-polarised) on 4 vCPUs, summing to 99 s.", "Our DFT code, r²SCAN+rVV10 relaxation (15 atoms, 24 k-points, 5 steps): 23 s on 4 vCPUs (Intel Xeon 6975P-C).", "Our DFT code, r²SCAN+rVV10 single point with band energies, 2 runs (15 atoms, 24 k-points): 18 s (bands at 23 k-points) and 27 s (bands at 33 k-points) on 4 vCPUs.", "Our DFT code, r²SCAN+rVV10 single point with band energies (15 atoms, 24 k-points, bands at 19 k-points): 8 s on 16 vCPUs (AMD EPYC).", "Our DFT code, r²SCAN+rVV10+SOC single point with band energies, 2 runs (15 atoms, 16 k-points): 19 s (with a search for the band edges over many further k-points) and 28 s (bands at 9 k-points) on 16 vCPUs.", "Together these used 26 vCPU-minutes."]}}